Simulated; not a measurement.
{"formula": "ScWB3", "space_group": "Cmcm", "property": "optical response and colour of a metal", "method": {"name": "r²SCAN", "program": "dft", "known_error": "In our tests on 21 metals, its reflectance near 633 nm missed the measured one by 4 percentage points in the median, but by 19 to 28 in copper, TiN and AuAl₂, and in an earlier test by 38 in VN."}, "notes": ["The spectrum is that of independent particles, without local fields or spin–orbit coupling. The free electrons' damping isn't calculated, but taken as 0.1 eV. The transitions between bands are smeared by 0.1 eV, and their lifetimes, which would smooth peaks and dips, are left out.", "A reflectance is a flat surface's at normal incidence, and the colour is that of its mirror reflection in daylight. They and ε are means over polarisations. The film is free-standing and has that mean ε, and the sunlight is AM1.5G. The sphere is far smaller than the wavelength, and a value for a range is a mean over photon energy.", "The lowest plasmon is taken as the first energy at which ε₁ rises through zero with an ε₂ under 2, or under 5 if that zero is sharp. The strongest peak of energy loss can lie far higher. Over 8 eV ε₁ often grazes zero, so the plasmon can be many eV wide, and another zero could have counted. Its energy hasn't been tested against measurement."], "values": {"unscreened_plasma_energy_of_free_electrons_eV": 3.53, "least_unscreened_plasma_energy_over_polarisations_eV": 3.02, "polarisation_of_plasmon_and_onset": "along c", "lowest_plasmon_eV": 22.88, "interband_onset_eV": null, "reflectance_percent": {"450 nm": 47, "550 nm": 54, "633 nm": 52, "650 nm": 53}, "permittivity_at_633_nm": {"ε1": 3.7, "ε2": 22}, "interband_ε2": {"0.5 eV": 54, "0.75 eV": 38, "1 eV": 32, "1.25 eV": 28, "1.5 eV": 26, "2 eV": 22, "3 eV": 13, "5 eV": 11}, "colour_CIELAB": {"L*": 78, "a*": -3, "b*": 5, "C*": 6}, "sunlight_absorbed_by_an_opaque_piece_percent": 45, "daylight_through_a_10_nm_film_percent": 21, "width_of_hyperbolic_range_eV": 0.0, "absorption_of_a_small_sphere_in_water_um2_per_um3": {"400 to 700 nm": 14, "700 to 1350 nm": 5.0}, "mean_interband_ε2_from_800_to_2500_nm": 34}, "structure": {"cell": {"a": 3.326, "b": 19.226, "c": 3.105}, "sites": [["Sc", "4c", 0, 0.0712, 0.25], ["W", "4c", 0, 0.794, 0.25], ["B", "4c", 0, 0.3821, 0.25], ["B", "4c", 0, 0.4766, 0.25], ["B", "4c", 0, 0.668, 0.25]], "relaxed_in": "r²SCAN", "starting_structure": "a calculated one from the Open Quantum Materials Database"}, "ground_state": {"method": "r²SCAN", "program": "dft", "energy_above_hull_meV_per_atom": 39, "magnetic_order": "none"}, "notes_on_the_results": {"notes": ["The free electrons' plasma energy is 3.53 eV (3.6 along a, 3.0 along b and 3.9 along c). The plasmon is given for light polarised along c, where the crystal conducts best. That polarisation's ε₁ first rises through zero at 1.14 eV, but with an ε₂ of 20 that is too damped to count as a plasmon. The lowest zero that is sharp, or has little loss, is the plasmon at 22.88 eV.", "Up to 8 eV, the mean ε₂ of the transitions between bands has a local peak of 14 at 3.8 eV. For light polarised along c, the ε₂ of the transitions between bands is already over 1 at 0.3 eV, the lowest energy that is looked at, so no onset is given. A clear window, in which it stays under 1 just above the plasmon, is looked for only where the plasmon lies under 5 eV.", "At 633 nm, by axis, ε is 3.2 + 22i along a, 0.54 + 26i along b and 7.3 + 18i along c. Depending on the polarisation, it reflects 53% along a, 58% along b and 47% along c, a contrast of 11 points.", "The absorption of a small sphere of it in water has no strong, clear peak between 0.5 and 5 eV, but rises to 43 μm² per μm³ by 5 eV. The sphere's plasmon needs ε₁ near −3.5 and a small ε₂.", "From 6.34 eV to 8 eV, the highest that is looked at, ε₁ is negative for one polarisation and positive for another, and that is the widest of several such stretches. But to count as hyperbolic it has to be larger in size than ε₂ in both, and no such range is 0.05 eV wide. Within that stretch it comes nearest at 7.64 eV, where ε is −1.3 + 6.5i along a, 1.5 + 6.2i along b and 0.32 + 7.3i along c."]}, "run_times": {"this_property": ["r²SCAN single point with independent-particle optics (10 atoms, 630 k-points, 55 empty bands, k·p interpolation between the k-points): 14 min on 4 vCPUs (AMD EPYC)."]}}